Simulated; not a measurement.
{"formula": "TaPtGa", "space_group": "P6_3/mmc", "property": "optical response and colour of a metal", "method": {"name": "r²SCAN", "program": "dft", "known_error": "In our tests on 21 metals, its reflectance near 633 nm missed the measured one by 4 percentage points in the median, but by 19 to 28 in copper, TiN and AuAl₂, and in an earlier test by 38 in VN."}, "notes": ["The spectrum is that of independent particles, without local fields or spin–orbit coupling. The free electrons' damping isn't calculated, but taken as 0.1 eV. The transitions between bands are smeared by 0.1 eV, and their lifetimes, which would smooth peaks and dips, are left out.", "A reflectance is a flat surface's at normal incidence, and the colour is that of its mirror reflection in daylight. They and ε are means over polarisations. The film is free-standing and has that mean ε, and the sunlight is AM1.5G. The sphere is far smaller than the wavelength, and a value for a range is a mean over photon energy. The dip is the lowest clear local minimum from 390 to 750 nm, and its place is only rough.", "The lowest plasmon is taken as the first energy at which ε₁ rises through zero with an ε₂ under 2, or under 5 if that zero is sharp. The strongest peak of energy loss can lie far higher. Over 8 eV ε₁ often grazes zero, so the plasmon can be many eV wide, and another zero could have counted. Its energy hasn't been tested against measurement."], "values": {"unscreened_plasma_energy_of_free_electrons_eV": 5.46, "least_unscreened_plasma_energy_over_polarisations_eV": 3.96, "polarisation_of_plasmon_and_onset": "along c", "lowest_plasmon_eV": 18.24, "interband_onset_eV": null, "reflectance_percent": {"450 nm": 49, "550 nm": 52, "633 nm": 56, "650 nm": 57}, "permittivity_at_633_nm": {"ε1": -1.1, "ε2": 16}, "dip_in_reflectance": {"wavelength_nm": 480, "reflectance_percent": 48}, "interband_ε2": {"0.5 eV": 29, "0.75 eV": 18, "1 eV": 26, "1.25 eV": 40, "1.5 eV": 28, "2 eV": 16, "3 eV": 17, "5 eV": 9.9}, "plasmonic_quality_−ε1/ε2_at_633_nm": 0.07, "colour_CIELAB": {"L*": 77, "a*": 2, "b*": 2, "C*": 3}, "sunlight_absorbed_by_an_opaque_piece_percent": 41, "daylight_through_a_10_nm_film_percent": 27, "width_of_hyperbolic_range_eV": 0.0, "absorption_of_a_small_sphere_in_water_um2_per_um3": {"400 to 700 nm": 13, "700 to 1350 nm": 4.3}, "mean_interband_ε2_from_800_to_2500_nm": 28}, "structure": {"cell": {"a": 4.396, "c": 5.637}, "sites": [["Ta", "2a", 0, 0, 0], ["Pt", "2c", "1/3", "2/3", 0.25], ["Ga", "2d", "1/3", "2/3", 0.75]], "relaxed_in": "r²SCAN", "starting_structure": "a calculated one from the Alexandria database"}, "ground_state": {"method": "r²SCAN", "program": "dft", "energy_above_hull_meV_per_atom": 131, "magnetic_order": "none"}, "notes_on_the_results": {"notes": ["The free electrons' plasma energy is 5.46 eV (4.0 across c and 7.6 along c). The plasmon is given for light polarised along c, where the crystal conducts best. That polarisation's ε₁ first rises through zero at 3.80 eV, but with an ε₂ of 6.5 that is too damped to count as a plasmon. The lowest zero that is sharp, or has little loss, is the plasmon at 18.24 eV.", "Up to 8 eV, the mean ε₂ of the transitions between bands has a local peak of 41 at 1.3 eV. For light polarised along c, the ε₂ of the transitions between bands is already over 1 at 0.3 eV, the lowest energy that is looked at, so no onset is given. A clear window, in which it stays under 1 just above the plasmon, is looked for only where the plasmon lies under 5 eV.", "At 633 nm, by axis, ε is 5.8 + 17i across c and −15 + 14i along c. Depending on the polarisation, it reflects 47% across c and 73% along c, a contrast of 26 points.", "Between 0.5 and 5 eV, a small sphere of it in water absorbs with its most prominent peak at 3.72 eV, where its cross-section for each volume is 34 μm² per μm³ and ε is −1.4 + 6.7i for the polarisation that absorbs most. By 5 eV that cross-section has risen further, to 42. The sphere's plasmon needs ε₁ near −3.5 and a small ε₂.", "From 0.78 eV to 3.10 eV, ε₁ is negative for one polarisation and positive for another, and that is the widest of several such stretches. But to count as hyperbolic it has to be larger in size than ε₂ in both, and no such range is 0.05 eV wide. Within that stretch it comes nearest at 1.00 eV, where ε is 12 + 26i across c and −22 + 35i along c.", "The remaining notes are on the crystal's structure and ground state.", "The crystal lies 131 meV per atom above another structure of this formula, one from OQMD in space group F-43m."]}, "run_times": {"this_property": ["r²SCAN single point with independent-particle optics (6 atoms, 800 k-points, 94 bands, k·p interpolation between the k-points): 67 s on 4 vCPUs (Intel Xeon)."]}}